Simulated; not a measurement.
{"fragment": "CO2", "formula": "CO2", "face": "W(110)", "about": "Part of a network of reactions for the thermal atomic layer deposition of W on itself. The slab was cut from the crystal at rev-vdW-DF2's lattice (a = 3.172 Å), and is 6.7 Å thick, with its lowest 50% of atoms held. In rev-vdW-DF2's tests of this slab with Cl, CO and an adatom, a finer k-mesh than the energies' moved an energy of adsorption by up to 0.04 eV (2.1%), a wider cell (where the site was the same) by 0.010 eV (0.5%), and more held layers by 0.02 eV (0.8%), where the percentages are of those energies' mean size.", "method": "Plane-wave PAW DFT. rev-vdW-DF2 made the structures and vibrations, from starts that learned potentials proposed, and r²SCAN+rVV10, optB88-vdW and RPBE are single points on those structures. optB88-vdW is close kin to rev-vdW-DF2, so their agreement shows little, and RPBE has no dispersion, so it binds large fragments too weakly. A star marks what is adsorbed. Each fragment is alone in its cell on a clean face, where a film that grows is crowded and rough. Energies are electronic, with no zero-point energy unless they say so. The slab is W64, with its lowest 32 atoms held, in a cell of 1.14 nm² by 22.5 Å, with a dipole correction. Its k-mesh is 3×3 for structures and 3×3 for energies, which are extrapolated from a Gaussian smearing of 0.2 eV. Each energy had a search for lower electronic states. rev-vdW-DF2's also tested for a magnet, and the other methods have spin only where it found one. Free molecules and solids were relaxed in rev-vdW-DF2 too, in cells and meshes of their own, and each method has one cutoff for them and the slab. Atoms count as bonded within 1.22 times the sum of their covalent radii plus 0.1 Å, and hollows of different stacking aren't told apart. Wavenumbers are with the slab held still, so by the reduced mass the stretch of a bond to one of its atoms is too low, by up to about half where that atom is much the lighter.", "search": "The learned potential PET-MAD relaxed 112 starts, which were made by docking it at random sites. It then tried 64 changes to the lowest. Another learned potential relaxed 144 more starts. DFT relaxed 4 of the proposed structures.", "known_errors": ["Against 9 binding energies of H, O and small molecules on Ru, Rh and Ir, derived from measurements, the mean absolute error was 0.33 eV (29% of the mean size) in rev-vdW-DF2, 0.49 (43%) in r²SCAN+rVV10, 0.33 (29%) in optB88-vdW and 0.29 (25%) in RPBE. In rev-vdW-DF2, all of them were too strong. RPBE's error is mostly that of NH₃ and two alkanes, which it binds too weakly or not at all. In rev-vdW-DF2, 7 differences between them of over 0.2 eV (0.61 on average) were 25% off, and 100% had the right sign. So rev-vdW-DF2 missed our pass mark (0.2 eV and 25%, with differences under 50% off and 85% right in sign). Trends between faces are barely tested. No measured case had a halogen, a precursor or a large ligand, or was on Mo or a compound.", "A random 75 early fragments were searched again, about three times as hard and from another seed. In rev-vdW-DF2 that found a state over 0.1 eV lower (3% of a mean formation energy) in 6 of them, by at most 0.8 eV. The larger ones among them had had about 50 to 65 starts on PET-MAD, where later ones have 112."], "first_starts_that_became_something_else_on_PET-MAD": {"CO* + O*": 33}, "adsorption_energy_eV": {"reaction": "CO2(g) → CO2*", "rev-vdW-DF2": -1.63, "r²SCAN+rVV10": -1.89, "optB88-vdW": -1.58, "RPBE": -0.7, "range": "1.19 eV, 82% of their mean size (0.31 eV without RPBE)", "signs": "agree"}, "formation_energy_eV": {"reaction": "2 H2O(g) + CH4(g) → CO2* + 4 H2(g)", "rev-vdW-DF2": 0.36, "r²SCAN+rVV10": 0.43, "optB88-vdW": 0.29, "RPBE": 1.32, "range": "1.03 eV, 172% of their mean size (0.14 eV without RPBE)", "signs": "agree"}, "desorption": {"about": "Whole, by detailed balance with an ideal gas, assuming that every collision sticks with no barrier, on 15 sites a nm². It may react sooner. The adsorbate's atoms vibrate harmonically on a rigid slab, with imaginary modes and those under 50 cm⁻¹ raised to that, which understates the entropy of what is loosely bound.", "°C": [200, 300, 400], "rev-vdW-DF2_zero_point_change_on_adsorbing_eV": -0.02, "free_energy_of_adsorption_at_10_Pa_eV": {"rev-vdW-DF2": [-0.45, -0.19, 0.06], "r²SCAN+rVV10": [-0.71, -0.46, -0.21], "optB88-vdW": [-0.41, -0.15, 0.1], "RPBE": [0.48, 0.73, 0.98]}, "log10_rate_constant_per_s": {"rev-vdW-DF2": [-0.7, 2.3, 4.4], "r²SCAN+rVV10": [-3.5, 0.0, 2.4], "optB88-vdW": [-0.2, 2.7, 4.7], "RPBE": [9.2, 10.4, 11.3], "range": [12.7, 10.4, 8.9], "range_without_RPBE": [3.3, 2.7, 2.3]}}, "in_rev-vdW-DF2": {"bonded": "O to 2 W; C to 3 W; O to 1 W", "bonds_to_the_slab_Å": {"O1–W(s)": [2.12, 2.27], "C2–W(s)": [2.1, 2.36, 2.52], "O3–W(s)": [2.11]}, "own_bonds_Å": {"O1–C2": 1.4, "C2–O3": 1.31}, "bader_charge_e": -1.46, "bader_charges_e": {"O1": -1.06, "C2": 0.68, "O3": -1.08}, "work_function_eV": {"clean": 5.02, "with_it": 5.26}, "d_band_centre_of_the_bonded_atoms_when_clean_eV": 0.0, "largest_move_of_a_slab_atom_Å": 0.19, "wavenumbers_cm-1": "168 238 258 343 377 466 633 905 1194", "poses_and_their_eV_above_it_on_the_structures_mesh": [["O to 2 W; C to 3 W; O to 1 W", 0.0], ["O to 1 W; C to 3 W; O to 2 W", 0.0], ["O to 2 W (×2); C to 2 W", 0.04], ["O to 1 W (×2); C to 3 W", 0.09]], "structure_Å": "O1 0.00 0.00 1.67; C2 1.39 0.09 1.52; O3 2.13 -0.80 2.14; W(s) -0.05 -1.31 0.01; W(s) -0.93 1.32 0.09; W(s) 2.78 -1.27 0.18; W(s) 1.91 1.44 -0.01"}, "run_times": ["a search for a fragment's poses with the learned potential PET-MAD (67 atoms): 235 s on 16 vCPUs (AMD EPYC).", "relaxations with a learned potential, and not DFT (67 atoms): 6 s on one shared H100.", "rev-vdW-DF2 relaxation of a slab, 5 runs (64 to 67 atoms): 78 to 322 s each on 16 vCPUs (AMD EPYC, Intel Xeon).", "rev-vdW-DF2 single point on a slab, with a search for lower electronic states, 4 runs (64 to 67 atoms): 35 to 478 s each on 16 vCPUs (AMD EPYC, Intel Xeon).", "r²SCAN+rVV10 single point on a slab, with a search for lower electronic states, 2 runs (64 to 67 atoms): 134 to 196 s each on 16 vCPUs (AMD EPYC, Intel Xeon).", "optB88-vdW single point on a slab, with a search for lower electronic states, 2 runs (64 to 67 atoms): 75 to 77 s each on 16 vCPUs (AMD EPYC, Intel Xeon).", "RPBE single point on a slab, with a search for lower electronic states, 2 runs (64 to 67 atoms): 30 to 36 s each on 16 vCPUs (AMD EPYC).", "rev-vdW-DF2 force constants of an adsorbate by finite differences in the DFT code (67 atoms): 517 s on 16 vCPUs (AMD EPYC)."]}